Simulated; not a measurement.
{"material": "amorphous SiO₂/largely crystalline HfO₂ with an oxide layer of 75% Lu and 25% Sc", "family": "dipole layers between amorphous silica and largely crystalline hafnia", "design": {"dopant": "Sc", "codopant": "Lu", "share": 75}, "added_cations_1e14_per_cm2": {"Lu": 5.44, "Sc": 1.81}, "method": "Learned potentials made this structure. NEP89 quenched the two films, and PET-MAD relaxed them, and then, with every mass set to 25 u, melted the middle of the stack at 5000 K, held it at 3200 K for 4.5 ps, cooled it to 1400 K in 9 ps and then to 100 K, and relaxed it. r²SCAN at 500 eV (PAW, Γ point, dipole correction) then relaxed it for up to 12 steps, towards 0.12 eV/Å. Atoms tagged 0 stayed where the potentials put them, and those tagged 2 moved as one body. The undoped stacks' and crystalline oxides' values were calculated beforehand in the DFT code, with the same PAW files. A threshold shift is the vacuum step of a blank, which is the same stack with a layer of HfO₂, less this stack's.", "check_against_measurements": "This method missed its check: for six elements, differences between mean shifts were 0.32 V off, where 0.25 was allowed and predicting no change gives 0.44. That supports a large change's direction, and not its size. The other quantities are unchecked. No measured shift was compared for Lu. Measured with Sc alone, in other stacks: −0.05 V for a whole film of its oxide, with fixed charge taken out (Adachi et al., ECS Transactions 11(4), 157, 2007).", "limits": "There is no silicon channel, gate metal or fixed charge, and the layer was put at the interface by hand. The potentials have no explicit long-range electrostatics. PET-MAD's energies favour large dipoles more than r²SCAN's do, so it probably exaggerates differences between layers. The slab's free faces can set its gap. The melt's height is fixed by an assumed volume for each oxide, which the added thickness mostly repeats.", "note": "This is one small glass. Its step scatters from glass to glass by 0.6 to 1.2 V, depending on the layer, so only the mean of many is a prediction. A state's shares are as the DFT code divides it among the atoms, and another division would give other shares.", "zero_of_the_shifts": "The blank only adds HfO₂ to HfO₂, which should shift nothing, yet its vacuum step lies 0.26 ± 0.05 V from that of the stack with no layer, for an unknown cause. So the zero of these shifts is unsure by about that much, and those from the blank were mostly more negative than the measured ones. This layer's mean shift is negative from the blank and positive from the stack with no layer, so the calculation doesn't show which way it moves a threshold.", "threshold_shift_of_all_cells_V": {"mean": -0.256, "standard_error": 0.078, "cells": 124, "mean_from_the_stack_with_no_layer": 0.012}, "r2SCAN": {"vacuum_step_hafnia_less_silica_eV": -2.484, "slab_gap_eV": 3.042, "highest_filled_state_shares": {"Si": 0.01, "O": 0.91, "Hf": 0.0, "Lu": 0.07, "Sc": 0.0}, "lowest_empty_state_shares": {"Si": 0.0, "O": 0.45, "Hf": 0.55, "Lu": 0.0, "Sc": 0.0}, "threshold_shift_V": 0.082, "largest_force_left_eV_per_angstrom": 0.104, "dopants": {"Lu": {"effective_coordination_number": 5.31, "oxygen_bond_angstrom": 2.209, "share_of_its_oxygens_on_Si": 0.52, "share_of_its_oxygens_on_Hf": 0.52}, "Sc": {"effective_coordination_number": 4.31, "oxygen_bond_angstrom": 2.067, "share_of_its_oxygens_on_Si": 0.56, "share_of_its_oxygens_on_Hf": 0.44}}, "Si_O_Si_bridges": 41, "oxygens_on_one_Si": 14, "O_O_bonds": 0}, "structure_from_the_learned_potentials": {"cell_angstrom": [10.5, 10.5, 29.0], "elements": "Si O O O O O Si Si Si O O Si O O O O Si O Si O O Si Si O O O Si O O Si O O Si Si O Si O Si O O Si Si Si O O O O O Si O O O O O O O O O Si O O O Si O Si O Si O O O Si O Hf Hf Hf O O O O O O O O O O O O Hf Hf Hf O O Hf Hf Hf O Hf Hf O Hf Hf O O O O O Hf O O O Hf Hf O Hf O O O Hf O Hf O O O O O O O O Hf O O O O O O Hf Hf Hf O Hf O O O O Lu O O O Lu O Sc O Lu O O O O Lu Lu Sc O O Lu O", "tags": "11100010111010010101100000010100011110001100100101010010101101101001010122221122211221111112112221212121112211112111221221111222221221212221112211111111111111111111", "positions_angstrom": [[9.549, 6.206, 11.063], [9.004, 5.324, 9.831], [4.988, 9.937, 10.193], [1.648, 9.165, 5.598], [3.771, 7.743, 5.22], [7.476, 1.032, 5.861], [0.069, 2.564, 12.427], [8.667, 5.42, 8.274], [7.834, 8.607, 11.12], [0.332, 3.475, 13.754], [6.146, 4.079, 10.861], [5.131, 8.196, 6.007], [0.602, 9.433, 12.462], [7.151, 5.95, 8.154], [3.136, 3.356, 7.164], [6.727, 7.577, 11.61], [9.757, 3.975, 6.252], [8.782, 5.602, 12.368], [4.71, 3.02, 7.136], [9.112, 1.867, 12.332], [1.943, 4.338, 9.349], [0.182, 9.459, 6.214], [2.316, 7.725, 5.916], [6.136, 0.165, 7.883], [9.752, 8.157, 5.877], [8.655, 4.036, 7.44], [6.038, 0.501, 6.324], [2.384, 10.186, 10.493], [9.465, 2.635, 5.447], [1.413, 4.544, 10.872], [4.958, 1.707, 6.198], [1.26, 6.576, 5.497], [10.224, 6.617, 6.062], [3.647, 9.178, 10.672], [4.505, 0.431, 13.729], [5.714, 2.683, 10.222], [6.398, 8.665, 14.809], [5.891, 5.716, 7.166], [1.317, 1.88, 8.465], [0.708, 3.971, 6.969], [6.34, 10.484, 9.457], [5.121, 1.71, 12.935], [0.189, 0.71, 8.624], [9.818, 6.382, 7.633], [8.062, 9.804, 12.235], [0.458, 9.828, 7.79], [9.933, 0.17, 5.498], [6.788, 1.43, 10.067], [9.016, 1.282, 6.215], [1.256, 1.431, 12.299], [6.062, 6.858, 5.991], [10.482, 0.384, 10.194], [9.345, 1.273, 7.835], [4.539, 5.926, 8.057], [3.536, 7.744, 9.854], [2.402, 7.455, 7.527], [9.239, 7.788, 10.917], [9.585, 5.311, 5.324], [1.064, 0.032, 11.398], [2.508, 4.544, 12.059], [4.741, 8.423, 7.578], [2.509, 8.082, 14.613], [7.081, 7.244, 15.087], [5.104, 2.772, 8.68], [8.2, 0.711, 13.001], [5.697, 9.625, 5.501], [1.774, 3.389, 8.034], [0.702, 6.044, 11.082], [5.662, 4.224, 6.566], [4.746, 1.96, 11.386], [3.788, 7.325, 8.334], [7.491, 9.385, 9.741], [4.392, 4.538, 23.34], [7.892, 9.79, 23.358], [6.142, 1.874, 22.243], [7.892, 0.758, 21.966], [2.727, 7.428, 17.427], [6.777, 1.52, 13.3], [6.143, 8.496, 23.727], [4.393, 3.285, 21.755], [7.895, 8.54, 21.773], [8.908, 0.359, 14.439], [9.678, 1.394, 20.106], [6.14, 5.685, 23.773], [6.138, 0.439, 23.779], [4.322, 1.431, 18.01], [6.066, 2.055, 20.13], [0.958, 0.301, 19.712], [4.453, 0.369, 19.646], [6.875, 4.866, 16.535], [8.147, 8.827, 17.464], [4.392, 0.758, 21.958], [9.807, 4.334, 17.592], [1.764, 6.697, 15.867], [4.391, 9.792, 23.355], [0.891, 0.759, 21.959], [0.892, 4.539, 23.345], [8.078, 2.442, 19.483], [4.394, 8.538, 21.772], [6.223, 9.183, 17.085], [7.89, 4.538, 23.344], [0.465, 6.702, 14.049], [2.642, 0.442, 23.776], [0.576, 8.68, 16.323], [1.425, 0.86, 17.863], [2.832, 2.556, 15.961], [2.643, 7.128, 22.252], [9.638, 3.246, 23.718], [8.782, 2.375, 17.654], [2.621, 5.267, 14.823], [5.145, 4.183, 19.922], [2.585, 2.598, 17.955], [9.645, 8.498, 23.729], [7.963, 5.755, 19.731], [0.394, 9.129, 18.865], [0.098, 6.112, 16.903], [7.892, 6.013, 21.96], [9.641, 1.876, 22.247], [6.586, 0.497, 16.446], [9.643, 7.129, 22.253], [2.644, 5.687, 23.773], [6.291, 6.905, 16.526], [9.39, 7.093, 19.912], [1.063, 3.795, 17.954], [2.861, 9.7, 19.339], [2.643, 3.246, 23.711], [0.887, 3.286, 21.761], [9.643, 0.441, 23.78], [2.642, 1.875, 22.242], [7.891, 3.286, 21.758], [4.094, 9.729, 16.349], [9.642, 5.686, 23.773], [0.893, 6.011, 21.959], [8.314, 5.938, 17.78], [0.892, 8.537, 21.771], [9.743, 7.836, 17.893], [0.892, 9.793, 23.354], [6.142, 7.129, 22.252], [6.14, 3.244, 23.712], [2.352, 9.327, 17.37], [9.174, 4.146, 19.578], [2.616, 1.671, 20.117], [4.393, 6.011, 21.954], [2.642, 8.499, 23.725], [6.229, 5.679, 12.296], [0.222, 3.475, 11.091], [3.507, 8.651, 12.161], [3.742, 4.165, 18.714], [7.979, 1.859, 15.763], [6.979, 5.697, 14.475], [2.557, 3.516, 14.086], [6.04, 6.04, 20.186], [4.694, 1.478, 15.797], [6.724, 4.096, 18.623], [5.71, 9.569, 18.942], [6.199, 3.123, 16.004], [8.692, 7.41, 14.966], [10.266, 8.838, 14.294], [4.398, 8.809, 14.052], [9.437, 5.48, 14.221], [4.524, 2.926, 13.825], [4.596, 6.573, 13.235], [2.555, 6.68, 12.839], [8.702, 4.182, 15.804]]}, "structure_after_r2SCAN": {"cell_angstrom": [10.5, 10.5, 29.0], "elements": "Si O O O O O Si Si Si O O Si O O O O Si O Si O O Si Si O O O Si O O Si O O Si Si O Si O Si O O Si Si Si O O O O O Si O O O O O O O O O Si O O O Si O Si O Si O O O Si O Hf Hf Hf O O O O O O O O O O O O Hf Hf Hf O O Hf Hf Hf O Hf Hf O Hf Hf O O O O O Hf O O O Hf Hf O Hf O O O Hf O Hf O O O O O O O O Hf O O O O O O Hf Hf Hf O Hf O O O O Lu O O O Lu O Sc O Lu O O O O Lu Lu Sc O O Lu O", "tags": "11100010111010010101100000010100011110001100100101010010101101101001010122221122211221111112112221212121112211112111221221111222221221212221112211111111111111111111", "positions_angstrom": [[9.624, 6.182, 11.015], [9.046, 5.282, 9.816], [5.072, 9.873, 10.205], [1.648, 9.165, 5.598], [3.771, 7.743, 5.22], [7.476, 1.032, 5.861], [0.153, 2.508, 12.385], [8.667, 5.42, 8.274], [7.921, 8.558, 11.0], [0.424, 3.427, 13.705], [6.227, 4.015, 10.827], [5.131, 8.196, 6.007], [0.685, 9.373, 12.396], [7.151, 5.95, 8.154], [3.136, 3.356, 7.164], [6.826, 7.517, 11.49], [9.757, 3.975, 6.252], [8.872, 5.59, 12.33], [4.71, 3.02, 7.136], [9.198, 1.818, 12.3], [1.989, 4.348, 9.325], [0.182, 9.459, 6.214], [2.316, 7.725, 5.916], [6.136, 0.165, 7.883], [9.752, 8.157, 5.877], [8.655, 4.036, 7.44], [6.038, 0.501, 6.324], [2.452, 10.178, 10.438], [9.465, 2.635, 5.447], [1.473, 4.506, 10.844], [4.958, 1.707, 6.198], [1.26, 6.576, 5.497], [10.224, 6.617, 6.062], [3.698, 9.16, 10.656], [4.637, 0.327, 13.645], [5.768, 2.634, 10.179], [6.555, 8.576, 14.702], [5.891, 5.716, 7.166], [1.317, 1.88, 8.465], [0.708, 3.971, 6.969], [6.396, 10.442, 9.431], [5.223, 1.622, 12.858], [0.189, 0.71, 8.624], [9.818, 6.382, 7.633], [8.13, 9.752, 12.111], [0.458, 9.828, 7.79], [9.933, 0.17, 5.498], [6.852, 1.389, 10.036], [9.016, 1.282, 6.215], [1.339, 1.378, 12.274], [6.062, 6.858, 5.991], [10.516, 0.363, 10.194], [9.345, 1.273, 7.835], [4.539, 5.926, 8.057], [3.547, 7.72, 9.862], [2.402, 7.455, 7.527], [9.338, 7.76, 10.828], [9.585, 5.311, 5.324], [1.134, -0.008, 11.35], [2.586, 4.495, 12.012], [4.741, 8.423, 7.578], [2.606, 8.005, 14.594], [7.209, 7.154, 15.012], [5.104, 2.772, 8.68], [8.294, 0.623, 12.909], [5.697, 9.625, 5.501], [1.774, 3.389, 8.034], [0.772, 6.004, 11.062], [5.662, 4.224, 6.566], [4.803, 1.899, 11.33], [3.788, 7.325, 8.334], [7.563, 9.338, 9.629], [4.499, 4.399, 23.183], [7.999, 9.652, 23.202], [6.248, 1.735, 22.087], [7.999, 0.62, 21.809], [2.811, 7.296, 17.377], [6.881, 1.439, 13.229], [6.25, 8.358, 23.571], [4.5, 3.146, 21.599], [8.002, 8.401, 21.616], [9.01, 0.233, 14.335], [9.783, 1.255, 19.97], [6.246, 5.547, 23.616], [6.245, 0.301, 23.623], [4.411, 1.299, 17.873], [6.161, 1.908, 19.98], [1.057, 0.15, 19.569], [4.553, 0.253, 19.513], [6.961, 4.759, 16.401], [8.25, 8.698, 17.394], [4.499, 0.619, 21.801], [9.911, 4.194, 17.466], [1.883, 6.56, 15.791], [4.498, 9.654, 23.198], [0.998, 0.62, 21.802], [0.998, 4.401, 23.189], [8.184, 2.275, 19.315], [4.501, 8.399, 21.615], [6.339, 9.085, 16.989], [7.997, 4.399, 23.187], [0.6, 6.604, 13.964], [2.748, 0.304, 23.619], [0.667, 8.56, 16.248], [1.51, 0.715, 17.719], [2.914, 2.403, 15.826], [2.75, 6.989, 22.096], [9.745, 3.107, 23.562], [8.926, 2.221, 17.516], [2.77, 5.158, 14.768], [5.244, 4.032, 19.754], [2.664, 2.448, 17.793], [9.752, 8.36, 23.572], [8.07, 5.591, 19.596], [0.478, 8.982, 18.773], [0.192, 5.975, 16.781], [7.999, 5.875, 21.803], [9.748, 1.738, 22.091], [6.718, 0.399, 16.363], [9.75, 6.99, 22.097], [2.75, 5.548, 23.616], [6.382, 6.818, 16.433], [9.511, 6.916, 19.788], [1.177, 3.686, 17.804], [2.966, 9.578, 19.19], [2.75, 3.108, 23.554], [0.994, 3.147, 21.605], [9.75, 0.303, 23.623], [2.749, 1.736, 22.085], [7.998, 3.148, 21.602], [4.257, 9.574, 16.242], [9.748, 5.548, 23.617], [1.0, 5.872, 21.803], [8.41, 5.799, 17.651], [0.999, 8.398, 21.615], [9.844, 7.696, 17.778], [0.998, 9.654, 23.198], [6.249, 6.99, 22.095], [6.247, 3.106, 23.556], [2.481, 9.19, 17.227], [9.278, 3.978, 19.435], [2.719, 1.54, 19.975], [4.5, 5.872, 21.798], [2.749, 8.36, 23.569], [6.327, 5.637, 12.217], [0.295, 3.425, 11.059], [3.52, 8.646, 12.147], [3.856, 4.018, 18.547], [8.086, 1.762, 15.622], [7.079, 5.615, 14.387], [2.672, 3.424, 13.99], [6.146, 5.888, 20.042], [4.814, 1.364, 15.685], [6.846, 3.94, 18.493], [5.829, 9.463, 18.848], [6.291, 3.016, 15.902], [8.824, 7.291, 14.92], [10.38, 8.734, 14.227], [4.52, 8.701, 13.998], [9.578, 5.37, 14.145], [4.626, 2.822, 13.762], [4.691, 6.55, 13.161], [2.627, 6.644, 12.754], [8.791, 4.053, 15.686]]}, "run_times": ["melt and quench of 2 cells with the learned potential PET-MAD, 64 runs (164 atoms): 2,024 to 5,140 s each on 4 vCPUs (AMD EPYC, Intel Xeon).", "r²SCAN relaxation, 128 runs (164 atoms): 130 to 1,020 s each on 16 vCPUs (AMD EPYC, Intel Xeon).", "HSE06 single point, 4 runs (164 atoms): 425 to 596 s each on 16 vCPUs (AMD EPYC)."]}